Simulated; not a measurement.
{"formula": "Sr3Y4S8", "space_group": "C2/m", "property": "plasma frequency and Fermi velocity", "method": {"name": "r²SCAN+rVV10", "program": "The DFT code and BoltzTraP2 26.3.1", "known_error": "In our tests on 28 metals, its plasma frequencies missed the measured ones by 13% in the median and were mostly too high, most of all in the magnets Fe and FeSn, at 1.7 and 2.6 times the measured."}, "notes": ["BoltzTraP2 interpolated the bands from 424 irreducible k-points. The sums over the Fermi surface are at 300 K, without spin–orbit coupling. The plasma frequency is Drude's, unscreened. All electrons are taken to have one mean free path λ, which isn't calculated. Correlations that make electrons heavier are left out."], "values": {"plasma_frequency_eV": 3.38, "rms_fermi_velocity_1e5_m_per_s": 6.82, "resistivity_times_mean_free_path_1e-16_ohm_m2": 29.6, "lowest_plasma_frequency_eV": 3.08, "highest_plasma_frequency_eV": 3.61, "resistivity_times_mean_free_path_along_best_axis_1e-16_ohm_m2": 26.2, "resistivity_times_mean_free_path_along_worst_axis_1e-16_ohm_m2": 34.3}, "structure": {"cell": {"a": 11.39, "b": 11.424, "c": 7.996, "beta": 134.26}, "sites": [["Sr", "2a", 0, 0, 0], ["Sr", "4e", 0.25, 0.25, 0], ["Y", "2b", 0, 0.5, 0], ["Y", "2d", 0, 0.5, 0.5], ["Y", "4f", 0.25, 0.25, 0.5], ["S", "4g", 0, 0.2569, 0], ["S", "4h", 0, 0.2582, 0.5], ["S", "4i", 0.2625, 0, 0.5143], ["S", "4i", 0.2716, 0, 0.0242]], "relaxed_in": "r²SCAN+rVV10", "starting_structure": "a calculated one from the Alexandria database"}, "ground_state": {"method": "r²SCAN+rVV10", "program": "dft", "energy_above_hull_meV_per_atom": 72, "magnetic_order": "none"}, "notes_on_the_results": {"notes": ["The plasma frequency is 3.61 eV normal to the ab plane, 3.44 along b and 3.08 along a, with a root mean square of 3.38. On their own k-mesh, these sums have 0.23 states per eV and atom at the Fermi level.", "The resistivity times λ is 26.2 × 10⁻¹⁶ Ω m² normal to the ab plane, 29.5 along b and 34.3 along a, with a harmonic mean of 29.6."]}, "run_times": {"this_property": ["r²SCAN+rVV10 single point with band energies, 5 runs (15 atoms, 5×5×5 k-mesh): from 12 s (bands at 60 k-points) to 27 s (bands at 320 k-points) on 16 vCPUs (AMD EPYC), summing to 1.8 min.", "BoltzTraP2, band interpolation and Boltzmann transport, 3 runs (15 atoms, 3 bands): from 3 s (60 irreducible k-points) to 6 s (424 irreducible k-points) on 4 vCPUs, summing to 12 s.", "Together these used 29 vCPU-minutes."]}}